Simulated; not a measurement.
{"series": "Films of LuNi4Cd (space group F-43m) with diffuse faces", "what_changes": "the face and the current's direction", "about": "These values are gathered from the members' own records, and the series may have further members that aren't given here. A pair of members is compared in the methods that have both. The methods disagree on it if two put it in opposite orders, each by more than any stated margin, and it's otherwise too close to tell if one is within that margin. Signs are counted likewise. A percentage is null where the mean size is within the margin. Agreement between methods doesn't show that they're right.", "quantities": [{"quantity": "the resistivity at 10 nm and 295 K, in µΩ cm", "methods_and_checks": ["Plane-wave PAW DFT, on perfect crystals, each at its functional's own 0 K lattice. Each film or square line is a flawless single crystal at 295 K, with the bulk's bands, and with walls that are assumed to scatter every electron diffusely. Grain boundaries, liners, surface states and confinement are left out, so the narrowest widths only show that model's limit. It's solved in the relaxation-time approximation, in which each state takes the transport time of the nearest patch of the Fermi surface in the bulk's full Boltzmann solution for scattering by phonons. A mean is over 192 evenly spread orientations, as for long grains in series. This model passed its lab check on elemental metals' films. With diffuse faces the main method differed from 16 measured rises in resistivity of thin single-crystal films, of 6 elemental metals and nearly all from one laboratory, by 39% on average (12 too low), where our limit for passing is 50%, and gave about half of the one magnet's. It differed from 12 less certain values by a factor of 1.5 on average. An earlier study of this model missed a stricter limit on more films. Lines are unchecked. No compound has a firm check. The indices count a conventional cell whose a, b and c are 6.90, 6.90 and 6.90 Å. It came out as an ordered magnet in r²SCAN, and is taken as fully ordered there. Its ordering temperature wasn't calculated. Our search can't find a magnetic order that needs a wider cell, or that is lower only once its own lattice has relaxed. A magnet's two spins are assumed to conduct apart, with no mixing and no scattering by magnons, so its resistivity can be far too low and its paths far too long."], "members": [{"member": "(001), with the current along [110]"}, {"member": "(001), with the current at right angles to [110]"}, {"member": "(110), with the current along [1-10]"}, {"member": "(110), with the current at right angles to [1-10]"}, {"member": "(111), with the current along [10-1]"}, {"member": "(111), with the current at right angles to [10-1]"}]}]}